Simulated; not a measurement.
{"formula": "Co3O4", "space_group": "Fd-3m", "property": "the electronic and static permittivities, Born charges and optical vibrations at Γ", "method": {"name": "the dielectric response, starting from the crystal as relaxed in r²SCAN+D4", "program": "our DFT code", "run_in": "PBEsol+U", "as_run": ["Perturbation theory here doesn't take r²SCAN+D4 with spin, so the crystal was relaxed again in PBEsol+U, with a U of 3.32 eV on Co. Its cell is then 0.6% larger, and its gap on the k-mesh is 1.94 eV."], "in_general": "Perturbation theory gives the electronic permittivity and Born charges, without dispersion corrections. Where it can't take the ground state's functional, the crystal is relaxed in another. Harmonic vibrations give the ions' part. Against measurements, r²SCAN's electronic permittivity was typically 5% off (HSE06's 2%), at worst 31% high or 66% low, and the top frequency 3%. Across 120 crystals, r²SCAN's static permittivity was typically 4% off below 20, and 21% above. Our DFT code gives the electrons' response and force constants. A repeat uses VASP. Our own scripts take slopes where VASP gives only forces or Berry phases, impose symmetry and sum rules, find the modes, and apply Gonze and Lee's formulas.", "caveats": ["In our tests on other crystals, without a U, PBEsol's electronic permittivity was typically 10% above measurement, and more at narrow gaps."]}, "notes": ["Our DFT code calculated the response to a field and the vibrations at Γ by perturbation theory in PBEsol+U, for the relaxed crystal, in its magnetic order and averaged over that order's domains."], "structure": {"origin_choice": 2, "cell": {"a": 8.028}, "sites": [["Co", "8a", 0.125, 0.125, 0.125], ["Co", "16d", 0.5, 0.5, 0.5], ["O", "32e", 0.2632, 0.2632, 0.2632]], "relaxed_in": "r²SCAN+D4", "starting_structure": "a measured one from the Crystallography Open Database"}, "values": {"electronic_permittivity": 8.13, "static_permittivity": 11.1, "refractive_index": 2.852, "birefringence": 0, "lowest_optical_vibration_at_Γ_in_cm⁻¹": 197, "highest_vibration_at_Γ_without_the_longitudinal_shift_in_cm⁻¹": 697, "highest_vibration_at_Γ_with_the_longitudinal_shift_in_cm⁻¹": 699}, "notes_on_the_results": {"notes": ["Perturbation theory here doesn't take r²SCAN+D4 with spin, so the crystal was relaxed again in PBEsol+U, with a U of 3.32 eV on Co. Its cell is then 0.6% larger, and its gap on the k-mesh is 1.94 eV. In our tests on other crystals, without a U, PBEsol's electronic permittivity was typically 10% above measurement, and more at narrow gaps.", "Electronic permittivity ε∞, with the ions held: 8.13. Well below the gap and above the vibrations, the mean gives a refractive index of 2.852.", "Born charges in e, as means over directions: Co1 +2.38, Co2 +2.33 (principal values +1.73, +1.73 and +3.53), O −1.76.", "Static permittivity, with the ions free and the cell held: 11.1. Of the 2.99 that the ions add to the mean, 1.65 comes from the vibration at 580 cm⁻¹ (kinetic energy 69% O and 31% Co), 0.72 from that at 222 cm⁻¹ (88% Co and 12% O) and 0.45 from that at 665 cm⁻¹ (85% O and 15% Co). The polar vibrations' mean frequency, weighted by what each adds and taken over inverse squares, is 372 cm⁻¹.", "Optical vibrations at Γ, without the longitudinal shift, in cm⁻¹: 197 (×3), 222* (×3), 240 (×3), 368 (×2), 394* (×3), 470 (×3), 478, 502 (×2), 529 (×2), 534 (×3), 539 (×3), 580* (×3), 624 (×3), 665* (×3), 680, 697. Those marked * are infrared-active. The lowest one's kinetic energy is 93% Co, and the highest one's 100% O. With the field that a long polar wave brings, the highest frequency in any direction is 699 cm⁻¹, and that vibration's kinetic energy is 78% O and 22% Co."]}, "run_times": {"this_calculation": ["Our DFT code, PBEsol+U single point, 2 runs (28 atoms, 32 k-points, spin-polarised): 37 s each on 4 vCPUs (Intel Xeon).", "Our DFT code, PBEsol+U single point (28 atoms, 196 k-points, spin-polarised): 36 s on 16 vCPUs (Intel Xeon).", "Our DFT code, PBEsol+U search for the lowest filling of the orbitals (28 atoms, 16 k-points, spin-polarised, light settings): 91 s on 4 vCPUs (Intel Xeon).", "Our DFT code, PBEsol+U relaxation (28 atoms, 32 k-points, spin-polarised, 5 steps): 50 s on 16 vCPUs (Intel Xeon).", "Our DFT code, PBEsol+U single point with band energies, 3 runs (28 atoms, 196 k-points, spin-polarised): from 18 s (bands at 19 k-points) to 31 s (bands at 48 k-points) on 16 vCPUs (AMD EPYC), summing to 69 s.", "Our DFT code, PBEsol+U DFPT Γ-point phonons, permittivity and Born charges with their ground state (28 atoms, 64 k-points, 128-point k-mesh for the field's response in a reduced basis, spin-polarised): 45 min on 16 vCPUs (Intel Xeon).", "Together these used 13 vCPU-hours."]}}